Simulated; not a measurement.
{"formula": "Nb3Mo2Mn", "space_group": "Cmmm", "property": "orbital make-up of the electronic states", "method": {"name": "r²SCAN, with Löwdin's projections of the states", "program": "our DFT code", "known_error": "In our tests on 61 crystals, our DFT code and VASP agreed within 0.05 eV on a centre and 1 point on a share nine times in ten, but another choice of orbitals often changes a share by 10 to 60% of itself, and typically moves a centre by 0.1 eV, or by 0.3 for an early metal's d and 0.7 for a metal's p."}, "notes": ["Our DFT code projects the states on free atoms' orbitals, made orthogonal by Löwdin's method, and our own script averages over energy, so counts and shares are approximate.", "A shell's centre is the mean energy of the middle 80% of its filled states, over all its element's atoms, and its marks are the means around their 10% and 90% points. Its count includes its share of the bonds, so a formally empty shell has one too.", "Energies are from the Fermi level, and states are counted down to −12 eV, or −17 for Nb 4d and Mo 4d. A shell may have gaps between its marks, so its centre is a mean and needn't be a level. Weight in a distant band can pull a mark far out, and the centre too.", "Densities of states are of both spins, and are converged to about 5%, except beside narrow peaks and in dips. Those at the Fermi level are averaged over about 0.1 eV, so beside a steep edge they take in its tail.", "The rest of the states lies in shells that aren't named, such as most elements' outer s, or in no orbital, as between the atoms. Most metals' empty p shells aren't projected on, so their neighbours' counts and shares take in part of that weight.", "The remaining notes are on the crystal's structure and ground state.", "r²SCAN can give a metal moments that are too large, or that the real one lacks, and can choose the wrong order."], "structure": {"cell": {"a": 4.526, "b": 13.578, "c": 6.394}, "sites": [["Nb", "4k", 0, 0, 0.2481], ["Nb", "8n", 0, 0.3337, 0.2473], ["Mo", "2b", 0.5, 0, 0], ["Mo", "2c", 0.5, 0, 0.5], ["Mo", "4i", 0, 0.1671, 0], ["Mn", "4j", 0, 0.1688, 0.5]], "relaxed_in": "r²SCAN", "starting_structure": "a calculated one from the Alexandria database"}, "values": {"filled_shells": {"Nb 4d": {"electrons_per_atom": 4.2, "centre_eV": -2.19, "lower_mark_eV": -3.9, "upper_mark_eV": -0.5}, "Mo 4d": {"electrons_per_atom": 5.3, "centre_eV": -2.1, "lower_mark_eV": -3.8, "upper_mark_eV": -0.6}, "Mn 3d": {"electrons_per_atom": 5.7, "centre_eV": -2.34, "lower_mark_eV": -3.6, "upper_mark_eV": -0.5}}, "states_at_the_fermi_level_per_eV_per_atom": 0.65, "mean_states_per_eV_per_atom_in_ranges_from_the_fermi_level": {"−1.5 to 0 eV": 1.15, "−0.3 to 0 eV": 0.94, "0 to 0.3 eV": 0.56, "0 to 1.5 eV": 0.65}, "shares_at_the_fermi_level_percent": {"Nb 4d": 39, "Mo 4d": 24, "Mn 3d": 20, "the rest": 18}, "states_at_the_fermi_level_per_eV_per_atom_of_its_element": {"Nb 4d": 0.51, "Mo 4d": 0.47, "Mn 3d": 0.77}}, "ground_state": {"method": "r²SCAN", "program": "our DFT code", "energy_above_hull_meV_per_atom": 57, "magnetic_order": "antiferromagnetic"}, "notes_on_the_results": {"notes": ["Within 1.5 eV of the Fermi level the density of states, per eV and atom and averaged over about 0.1 eV, is highest (1.34) at the lower end of that range. Within 1.5 eV of the Fermi level it is lowest (0.50) at +1.15 eV."]}, "run_times": {"this_property": ["Our DFT code, r²SCAN single point with density of states (24 atoms, 192 k-points, 1,350-point k-mesh for the density of states, spin-polarised): 3.6 min on 16 vCPUs (AMD EPYC)."]}}